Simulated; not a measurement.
{"formula": "Zr3SiO8", "space_group": "I-42m", "property": "point defect", "of": {"defect": "Nb on Zr's site", "site": ["Zr", "4d", 0, 0.5, 0.25]}, "method": {"name": "HSE06 supercell at one k-point, with the atoms held where r²SCAN left them after a search in PBEsol, and corrected for its size", "program": "VASP 6.6.1, with our DFT code for the band gap and the permittivities, and pydefect 0.10.1 for the correction", "known_error": "Twenty donors' levels were 0.13 eV from measured ones on average, but the eight deeper than 0.1 eV were 0.3 off and the worst 1.2."}, "notes": ["Charges from +1 to −1 were calculated, in a supercell of 96 atoms whose images lie 9.9 Å apart. There, at one mean-value k-point, away from Γ, VASP relaxed nine defect structures with PBEsol, and then, with r²SCAN, the best at each charge that the defect held. A relaxation stops, often at its first step in the second functional, once it is predicted to gain under 4 meV more in the first or 8 meV in the second, and that gain is counted. One that runs out of steps may have up to 50 meV left. The size correction (after Kumagai and Oba) uses a static permittivity of 16 to 24 by axis. Of two sites it is on the one that is lowest at a charge of +1, by 0.55 eV in PBEsol. Its other charges were started only there, and on another site its levels may differ.", "Where Nb has a partly filled d or f shell, its levels are less sure, since its structures and spins are r²SCAN's, and a hybrid too can misplace such a shell.", "Each charge's spin was chosen in PBEsol, at a k-point that splits degenerate levels, so a higher one may be the true one. Only the nearest neighbours are listed, so longer bonds may be left out.", "The remaining notes are on the crystal's structure and ground state.", "The gap in r²SCAN is typically 20 to 30% too narrow, by our tests."], "caution": "Some of these results are doubtful; see the notes after them.", "structure": {"cell": {"a": 4.966, "c": 10.455}, "sites": [["Zr", "2a", 0, 0, 0], ["Zr", "4d", 0, 0.5, 0.25], ["Si", "2b", 0, 0, 0.5], ["O", "8i", 0.1893, 0.1893, 0.1613], ["O", "8i", 0.201, 0.201, 0.4161]], "relaxed_in": "r²SCAN", "starting_structure": "a calculated one from the Open Quantum Materials Database"}, "values": {"host_band_gap_eV": 5.66, "stable_charges": [1, 0, -1], "transition_levels": [{"charges": "+1/0", "above_valence_band_eV": 3.72, "below_conduction_band_eV": 1.94}, {"charges": "0/-1", "above_valence_band_eV": 4.37, "below_conduction_band_eV": 1.28}]}, "ground_state": {"method": "r²SCAN", "program": "our DFT code", "energy_above_hull_meV_per_atom": 47, "magnetic_order": "none"}, "notes_on_the_results": {"notes": ["VASP then ran HSE06 on three of the defect's structures and on the perfect cell, with the atoms held. Those are the states that were stable in r²SCAN or might become so, and the hybrid hasn't tested any other charge. The valence-band top is the perfect cell's highest level, moved by r²SCAN's step from its k-point to the true top, and the gap of 5.7 eV is HSE06's by our DFT code.", "As the Fermi level rises through the gap, the defect's charge goes from +1 to 0, then −1. (+1/0) lies 3.72 eV above the valence-band top and 1.94 eV below the conduction-band bottom. (0/−1) lies 4.37 eV above the valence-band top and 1.28 eV below the conduction-band bottom.", "Counting from the valence-band top, the study from r²SCAN's energies, in the same gap, has (+1/0) at 3.89 eV; (0/−1) at 4.44 eV.", "At a charge of +1, it has 4 O at 1.93 Å, where Zr had 4 O at 2.03 Å. At a charge of 0, with one unpaired electron and 92% of the atoms' spin on one Nb, it has 4 O at 2.00 Å, where Zr had 4 O at 2.03 Å. At a charge of −1, with two unpaired electrons and 91% of the atoms' spin on one Nb, it has 8 O at 2.09 to 2.54 Å, where Zr had 8 O at 2.03 to 2.49 Å.", "HSE06 often makes so wide a gap too narrow, by a few tenths of an eV or, in the widest, by over 2 eV, so levels may lie further from one edge or both than is given, and one just inside the true gap may be missed."]}, "run_times": {"this_property": ["Our DFT code, r²SCAN single point (12 atoms, 75 k-points): 5 s on 4 vCPUs (Intel Xeon 6975P-C).", "Our DFT code, HSE06 single point with band energies (12 atoms, 75 k-points, bands at 4 k-points): 84 s on 16 vCPUs (AMD EPYC).", "Our DFT code, r²SCAN single point with band energies (12 atoms, 147 k-points, bands at 4 k-points): 6 s on 4 vCPUs (Intel Xeon 6975P-C).", "Our DFT code, r²SCAN DFPT Γ-point phonons, permittivity and Born charges with their ground state (12 atoms, 75 k-points, further k-points of its own for the field's response): 13 s on 16 vCPUs (AMD EPYC).", "pydefect, finite-size charge corrections, 11 runs: 2 to 3 s each on 4 vCPUs (Intel Xeon), summing to 24 s.", "Its runs, timed or not, include those on the perfect crystal, and the semilocal search for the defect's structures."]}}